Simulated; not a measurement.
{"formula": "SrLa2Ag2Al7", "space_group": "R-3m", "property": "plasma frequency and Fermi velocity", "method": {"name": "r²SCAN", "program": "The DFT code and BoltzTraP2 26.3.1", "known_error": "In our tests on 28 metals, its plasma frequencies missed the measured ones by 13% in the median and were mostly too high, most of all in the magnets Fe and FeSn, at 1.7 and 2.6 times the measured."}, "notes": ["BoltzTraP2 interpolated the bands from 264 irreducible k-points. The sums over the Fermi surface are at 300 K, without spin–orbit coupling. The plasma frequency is Drude's, unscreened. All electrons are taken to have one mean free path λ, which isn't calculated. Correlations that make electrons heavier are left out."], "values": {"plasma_frequency_eV": 3.97, "rms_fermi_velocity_1e5_m_per_s": 5.43, "resistivity_times_mean_free_path_1e-16_ohm_m2": 18.0, "lowest_plasma_frequency_eV": 3.45, "highest_plasma_frequency_eV": 4.2, "resistivity_times_mean_free_path_along_best_axis_1e-16_ohm_m2": 15.4, "resistivity_times_mean_free_path_along_worst_axis_1e-16_ohm_m2": 26.9}, "structure": {"cell": {"a": 5.724, "c": 27.097}, "sites": [["Sr", "3a", 0, 0, 0], ["La", "6c", 0, 0, 0.1432], ["Ag", "6c", 0, 0, 0.3363], ["Al", "3b", 0, 0, 0.5], ["Al", "18h", 0.1627, 0.8373, 0.2519]], "relaxed_in": "r²SCAN", "starting_structure": "a calculated one from the Open Quantum Materials Database"}, "ground_state": {"method": "r²SCAN", "program": "dft", "energy_above_hull_meV_per_atom": 0, "magnetic_order": "none"}, "notes_on_the_results": {"notes": ["The plasma frequency is 4.20 eV in the ab plane and 3.45 along c, with a root mean square of 3.97. On their own k-mesh, these sums have 0.44 states per eV and atom at the Fermi level.", "The resistivity times λ is 15.4 × 10⁻¹⁶ Ω m² in the ab plane and 26.9 along c, with a harmonic mean of 18.0."]}, "run_times": {"this_property": ["r²SCAN single point with band energies (12 atoms, 196 k-points, bands at 40 k-points): 19 s on 4 vCPUs (AMD EPYC).", "r²SCAN single point with band energies, 4 runs (12 atoms, 196 k-points): from 10 s (bands at 98 k-points) to 15 s (bands at 320 k-points) on 16 vCPUs (AMD EPYC), summing to 50 s.", "BoltzTraP2, band interpolation and Boltzmann transport, 3 runs (12 atoms): from 5 s (4 bands, 40 irreducible k-points) to 6 s (6 bands, 264 irreducible k-points) on 4 vCPUs (AMD EPYC), summing to 17 s.", "Together these used 16 vCPU-minutes."]}}